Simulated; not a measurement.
{"formula": "LaFe4Ga8", "space_group": "I4/mmm", "property": "relaxed structure and formation energy", "method": {"name": "r²SCAN", "program": "dft", "known_error": "On magnetic metals in our tests, it missed measured formation enthalpies by 0.08 eV per atom and volumes by 2% on average. Its competing phases and elements may have used any of our builds. Put on one zero, their energies agreed within 0.13 meV per atom in nine of ten, but about one magnetic run in fifty ended in another state."}, "notes": ["A learned potential took the relaxation's first steps, and DFT finished it. No distortion of lower symmetry was looked for, except any that an order of spins or orbitals brings, so the crystal may be unstable against one.", "The hull is built from a list of measured and predicted phases of these elements, in the same method. Most of those were relaxed by a learned potential and then loosely by DFT, which in a few left the potential's cell as it was.", "In our tests the cohesive energies of 22 transition metals missed by 0.4 eV per atom on average, and a compound carries its elements' errors in proportion.", "The states at the Fermi level are averaged over about 0.1 eV.", "A label such as Ga1 counts that element's sites, in the structure's order.", "The formation energy is relative to double hcp La, ferromagnetic bcc Fe and α-Ga.", "Our list of phases has no other structure of this formula, so none was compared.", "r²SCAN puts the magnetic metals Cr, Fe and Co too low in energy beside many of their compounds, so one that has been made can seem unstable, most of all where that element is among its competing phases. In our tests, the formation energies of CoSb, Co₂P, Zr₂Co, HfCo₂, FeGe, FeSi and Cr₃Si lay about 0.1 to 0.2 eV per atom above measured ones, but those of Pt's alloys with Cr or Fe (CrPt₃, FePt, FePt₃ and Fe₃Pt) lay about as far below.", "r²SCAN can give a metal moments that are too large, or that the real one lacks, and can choose the wrong order."], "caution": "Some of these results are doubtful; see the notes after them.", "values": {"formation_energy_eV_per_atom": -0.236, "energy_above_hull_meV_per_atom": 52, "cohesive_energy_eV_per_atom": 3.72, "band_gap_eV": 0.0, "states_at_fermi_level_per_eV_per_atom": 0.39, "unenhanced_sommerfeld_coefficient_mJ_per_K2_per_mol_of_atoms": 0.91, "density_g_per_cm3": 7.63, "volume_Å3_per_atom": 15.4, "magnetic_order": "antiferromagnetic", "kind_of_order_is_decided_in_this_method": true, "net_moment_μB_per_formula_unit": 0.0, "dimensions_of_bonding": 3, "is_polar": false, "nearest_neighbours_Å": {"Fe–Fe": 2.54, "Fe–Ga": 2.56, "La–Ga": 3.06}, "neighbours": {"La": "12 Ga (4 at 3.06 and 8 at 3.29 Å) and 8 Fe at 3.39 Å", "Fe": "2 Fe at 2.54 Å, 8 Ga (4 at 2.56 and 4 at 2.69 Å) and 2 La at 3.39 Å [icosahedron]", "Ga1": "4 Fe at 2.69 Å, 9 Ga (5 at 2.72 to 2.76 and 4 at 3.20 Å) and 1 La at 3.06 Å", "Ga2": "4 Fe at 2.56 Å, 6 Ga (2 at 2.72, 2 at 2.73 and 2 at 2.95 Å) and 2 La at 3.29 Å [distorted icosahedron]"}, "lowest_mixture_of_other_formulas": [{"formula": "La2FeGa10", "space_group": "I4/mmm", "share_of_atoms": 0.5, "formation_energy_eV_per_atom": -0.459, "structure_is_by_analogy": true}, {"formula": "Fe3Ga4", "space_group": "C2/m", "share_of_atoms": 0.329, "formation_energy_eV_per_atom": -0.113, "structure_is_from": "the Materials Project"}, {"formula": "Fe3Ga", "space_group": "Pm-3m", "share_of_atoms": 0.171, "formation_energy_eV_per_atom": -0.126, "structure_is_from": "the Materials Project"}], "energy_above_that_mixture_meV_per_atom": 52}, "structure": {"cell": {"a": 8.884, "c": 5.072}, "sites": [["La", "2a", 0, 0, 0], ["Fe", "8f", 0.25, 0.25, 0.25], ["Ga", "8i", 0.3449, 0, 0], ["Ga", "8j", 0.2649, 0.5, 0]], "relaxed_in": "r²SCAN", "before_relaxation": {"source": "a calculated one from the Alexandria database", "space_group": "I4/mmm", "cell": {"a": 8.858, "c": 5.077}, "sites": [["La", "2a", 0, 0, 0], ["Fe", "8f", 0.25, 0.25, 0.25], ["Ga", "8i", 0.3436, 0, 0], ["Ga", "8j", 0.2707, 0.5, 0]]}}, "notes_on_the_results": {"notes": ["The relaxed crystal is itself among the listed phases, one built by analogy with a form of LaFe₄Al₈.", "In its magnetic order, a distortion strains the crystal by up to 0.3% and shifts atoms by up to 0.02 Å, which is averaged out in the structure that is given."]}, "run_times": {"relaxation_and_ground_state": ["The learned potential PET-OMat, first guess at the structure, which DFT may not use (13 atoms): 6 s on 4 vCPUs (Intel Xeon).", "r²SCAN single point, 3 runs (13 atoms): from 9 s (45 k-points, spin-polarised) to 20 s (256 k-points, spin-polarised, light settings) on 4 vCPUs (AMD EPYC), summing to 40 s.", "r²SCAN single point, 12 runs (spin-polarised): from 14 s (13 atoms, 256 k-points, light settings) to 42 s (26 atoms, 128 k-points, light settings) on 16 vCPUs (AMD EPYC), summing to 4.8 min.", "r²SCAN relaxation, 3 runs (spin-polarised): from 15 s (13 atoms, 180 k-points, 5 steps) to 31 s (26 atoms, 90 k-points, 7 steps) on 16 vCPUs (AMD EPYC), summing to 77 s.", "r²SCAN single point with band energies (26 atoms, 250 k-points, bands at 128 k-points, spin-polarised): 87 s on 16 vCPUs (AMD EPYC).", "Together these used 2.1 vCPU-hours."]}}